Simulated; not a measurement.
{"formula": "Eu2Mo3O12", "space_group": "C2/c", "property": "a calculation that gave no result", "of": {"calculation": "magnetocrystalline anisotropy", "settings": {"functional": "r2SCAN", "self-consistent": true}}, "method": {"name": "magnetocrystalline anisotropy, for the crystal as relaxed in r²SCAN", "program": "dft"}, "notes": ["The remaining notes are on the crystal's structure and ground state.", "r²SCAN puts Eu's filled 4f levels too high, which narrows the gap of a compound of divalent Eu or closes it, and its volume can be 5% too small. It also binds trivalent Eu too weakly, by about 0.6 eV for each Eu atom beyond its usual error, in our test against measurement.", "Beside the open 4f shell of trivalent Ce, Eu or Yb, the gap in r²SCAN usually opens at the 4f levels, and was 4 to 8 times too narrow in our tests on five oxides.", "r²SCAN can choose the wrong magnetic order, or give one to a crystal that really has none."], "caution": "The crystal's structure or ground state is in some doubt; see the notes after the results.", "structure": {"cell": {"a": 7.437, "b": 11.438, "c": 11.746, "beta": 108.61}, "sites": [["Eu", "8f", 0.1704, 0.1261, 0.0886], ["Mo", "4e", 0, 0.8762, 0.25], ["Mo", "8f", 0.1628, 0.3755, 0.5748], ["O", "8f", 0.0131, 0.0436, 0.8853], ["O", "8f", 0.0562, 0.291, 0.9545], ["O", "8f", 0.1243, 0.2032, 0.4013], ["O", "8f", 0.1471, 0.4741, 0.457], ["O", "8f", 0.2021, 0.45, 0.7119], ["O", "8f", 0.1993, 0.2136, 0.7807]], "relaxed_in": "r²SCAN", "starting_structure": "a measured one from the Crystallography Open Database"}, "ground_state": {"method": "r²SCAN", "program": "dft", "energy_above_hull_meV_per_atom": 0, "magnetic_order": "ferromagnetic", "kind_of_order_is_decided_in_this_method": false}, "notes_on_the_results": {"notes": ["The anisotropy is not settled, since the spins' response to spin–orbit coupling comes out unstable. An unstable response may be the method's fault, or the calculated collinear order may be no minimum.", "The remaining notes are on the crystal's structure and ground state.", "Its Eu has a moment of about 6 μB, which marks it as trivalent, or nearly so. The real trivalent ion has no moment in its ground state, since its orbital moment, which is left out here, cancels its spin. r²SCAN also puts its one empty majority-spin 4f level at or just above the Fermi level, which closes any real gap or makes it far too narrow.", "The magnetic order is undecided, since the lowest states are too close to rank with confidence."]}, "run_times": {"this_calculation": ["r²SCAN single point with force-theorem magnetic anisotropy, stopped by an error, 3 runs (34 atoms, 45 k-points, spin-polarised): 2.3 to 4.9 min each on 16 vCPUs (AMD EPYC), summing to 11 min."]}}